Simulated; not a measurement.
{"series": "Pd through openings in monolayer GaS", "what_changes": "the opening", "about": "These values are gathered from the members' own records, and the series may have further members that aren't given here. A pair of members is compared in the methods that have both. The methods disagree on it if two put it in opposite orders, each by more than any stated margin, and it's otherwise too close to tell if one is within that margin. Signs are counted likewise. A percentage is null where the mean size is within the margin. Agreement between methods doesn't show that they're right.", "quantities": [{"quantity": "the barrier for one neutral atom to pass through, from where it lands on the upper face (0 where it falls into the opening; a low one can hide a deep trap, as it leaves out the energy to get away), in eV", "methods_and_checks": ["Plane-wave PAW DFT in our DFT code, on a neutral, free-standing sheet. r²SCAN+rVV10 (in TaS₂ and NbS₂, rev-vdW-DF2) relaxed the minima and paths, which the learned potential PET-MAD-S 1.6 proposed, and the other functionals are single points at its structures. The barriers are unchecked, as we found no measured one for a metal's passage through a known opening. Against related measurements, mostly on supported sheets or bulk crystals, r²SCAN+rVV10 missed two of our marks. Taking a top under the free atom's energy plus 0.3 eV as passable, it gave 4 of 5 reported outcomes (3 of them inferred with DFT's help), but not the only one that was blocked, Au at bilayer silica. For K on graphene it gave a binding 46% (0.46 eV) stronger, and a height just over 7% lower, than those on graphite, against marks of 25% and 7%. It met our marks on 6 bond lengths in graphene's holes (1.2% off on average; 4 are EXAFS fits of N-doped carbon powders) and on adatoms' sites and magnetism (5 of 6 right, but not Co's site). The search can miss a lower path or minimum. A second one, with other random starts and twice the effort, moved 5 of 58 random cases' barriers by over 0.1 eV: one down by 0.4 eV (53%), and four up by 8 to 14%. Another learned potential led DFT to a barrier over 0.1 eV lower in 2 of 27 (by 4 to 5%), and to such a deeper minimum in 1 of 28 (by 7% of its binding). Cells about twice as large moved 10 barriers by 0.05 eV on average (1.5% of their mean, but 45% of the smallest), and their binding energies by up to 7%, though the cases that depend most on the k-mesh weren't among them. In 4 cases VASP, on the same structures, differed by up to 0.02 eV in the barrier (at most 8%) and up to 0.13 eV in the binding energy (29% of that one)."], "members": [{"member": "no defect", "note": "A trap lies on the path, out of which the atom has to climb about 1.1 eV in r²SCAN+rVV10, more than the barrier from above.", "r²SCAN+rVV10": 0.42, "HSE06+rVV10": 0.49, "rev-vdW-DF2": 0.48, "RPBE": 0.73}, {"member": "one S vacancy in the upper face", "note": "On the way from below the atom meets a trap, out of which it has to climb about 0.8 eV in r²SCAN+rVV10, more than the barrier from that side.", "r²SCAN+rVV10": 3.08, "HSE06+rVV10": 2.95, "rev-vdW-DF2": 2.82, "RPBE": 2.96}], "agreement": {"margin": 0.1, "all methods": {"on_each_member's_sign": {"agree": 2, "disagree": 0}, "on_each_pair's_order": {"agree": 1, "disagree": 0}}, "HSE06+rVV10 against r²SCAN+rVV10": {"on_each_member's_sign": {"agree": 2, "disagree": 0}, "on_each_pair's_order": {"agree": 1, "disagree": 0}, "mean_difference": -0.03, "mean_absolute_difference_as_percent_of_the_mean_size": 5.7, "mean_absolute_difference_in_changes_between_members_as_percent_of_their_mean_size": 7.5}, "rev-vdW-DF2 against r²SCAN+rVV10": {"on_each_member's_sign": {"agree": 2, "disagree": 0}, "on_each_pair's_order": {"agree": 1, "disagree": 0}, "mean_difference": -0.1, "mean_absolute_difference_as_percent_of_the_mean_size": 9.1, "mean_absolute_difference_in_changes_between_members_as_percent_of_their_mean_size": 12.0}, "RPBE against r²SCAN+rVV10": {"on_each_member's_sign": {"agree": 2, "disagree": 0}, "on_each_pair's_order": {"agree": 1, "disagree": 0}, "mean_difference": 0.095, "mean_absolute_difference_as_percent_of_the_mean_size": 12.3, "mean_absolute_difference_in_changes_between_members_as_percent_of_their_mean_size": 16.2}}}, {"quantity": "the atom's binding energy in the deepest minimum that was found at the opening with the sheet's atoms in their places, from the free atom (positive where it binds), in eV", "methods_and_checks": ["Plane-wave PAW DFT in our DFT code, on a neutral, free-standing sheet. r²SCAN+rVV10 (in TaS₂ and NbS₂, rev-vdW-DF2) relaxed the minima and paths, which the learned potential PET-MAD-S 1.6 proposed, and the other functionals are single points at its structures. The barriers are unchecked, as we found no measured one for a metal's passage through a known opening. Against related measurements, mostly on supported sheets or bulk crystals, r²SCAN+rVV10 missed two of our marks. Taking a top under the free atom's energy plus 0.3 eV as passable, it gave 4 of 5 reported outcomes (3 of them inferred with DFT's help), but not the only one that was blocked, Au at bilayer silica. For K on graphene it gave a binding 46% (0.46 eV) stronger, and a height just over 7% lower, than those on graphite, against marks of 25% and 7%. It met our marks on 6 bond lengths in graphene's holes (1.2% off on average; 4 are EXAFS fits of N-doped carbon powders) and on adatoms' sites and magnetism (5 of 6 right, but not Co's site). The search can miss a lower path or minimum. A second one, with other random starts and twice the effort, moved 5 of 58 random cases' barriers by over 0.1 eV: one down by 0.4 eV (53%), and four up by 8 to 14%. Another learned potential led DFT to a barrier over 0.1 eV lower in 2 of 27 (by 4 to 5%), and to such a deeper minimum in 1 of 28 (by 7% of its binding). Cells about twice as large moved 10 barriers by 0.05 eV on average (1.5% of their mean, but 45% of the smallest), and their binding energies by up to 7%, though the cases that depend most on the k-mesh weren't among them. In 4 cases VASP, on the same structures, differed by up to 0.02 eV in the barrier (at most 8%) and up to 0.13 eV in the binding energy (29% of that one)."], "members": [{"member": "no defect", "r²SCAN+rVV10": 3.37, "HSE06+rVV10": 2.94, "rev-vdW-DF2": 2.98, "RPBE": 2.04}, {"member": "one S vacancy in the upper face", "r²SCAN+rVV10": 5.11, "HSE06+rVV10": 4.64, "rev-vdW-DF2": 4.57, "RPBE": 3.68}], "agreement": {"margin": 0.1, "all methods": {"on_each_member's_sign": {"agree": 2, "disagree": 0}, "on_each_pair's_order": {"agree": 1, "disagree": 0}}, "HSE06+rVV10 against r²SCAN+rVV10": {"on_each_member's_sign": {"agree": 2, "disagree": 0}, "on_each_pair's_order": {"agree": 1, "disagree": 0}, "mean_difference": -0.45, "mean_absolute_difference_as_percent_of_the_mean_size": 10.6, "mean_absolute_difference_in_changes_between_members_as_percent_of_their_mean_size": 2.3}, "rev-vdW-DF2 against r²SCAN+rVV10": {"on_each_member's_sign": {"agree": 2, "disagree": 0}, "on_each_pair's_order": {"agree": 1, "disagree": 0}, "mean_difference": -0.465, "mean_absolute_difference_as_percent_of_the_mean_size": 11.0, "mean_absolute_difference_in_changes_between_members_as_percent_of_their_mean_size": 8.6}, "RPBE against r²SCAN+rVV10": {"on_each_member's_sign": {"agree": 2, "disagree": 0}, "on_each_pair's_order": {"agree": 1, "disagree": 0}, "mean_difference": -1.38, "mean_absolute_difference_as_percent_of_the_mean_size": 32.5, "mean_absolute_difference_in_changes_between_members_as_percent_of_their_mean_size": 5.7}}}]}